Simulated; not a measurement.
{"formula": "CdSiAsP", "space_group": "Cc", "property": "point defect", "of": {"defect": "O on P's site"}, "method": {"name": "r²SCAN supercell at one k-point, searched from several starting structures in PBEsol, corrected for its size, and set against HSE06's band edges", "program": "VASP 6.6.1, with our DFT code for the band edges and the permittivity, and pydefect 0.10.1 for the correction"}, "notes": ["Charges from +1 to −1 were calculated, in a supercell of 48 atoms whose images lie 10.6 Å apart. There, at one mean-value k-point, away from Γ, VASP relaxed eleven defect structures with PBEsol, and then, with r²SCAN, the best at each charge that the defect held. A relaxation stops, often at its first step in the second functional, once it is predicted to gain under 4 meV more in the first or 8 meV in the second, and that gain is counted. One that runs out of steps may have up to 50 meV left. The size correction (after Kumagai and Oba) uses a static permittivity of 12.5 to 13.2 by axis.", "O₂ is taken as no richer than at 1000 K and 1 bar, and all else is at 0 K.", "Only the nearest neighbours are listed, so longer bonds may be left out.", "The remaining notes are on the crystal's structure and ground state.", "The gap in r²SCAN is typically 20 to 30% too narrow, by our tests."], "values": {"host_band_gap_eV": 1.82, "stable_charges": [1, -1], "transition_levels": [{"charges": "+1/-1", "above_valence_band_eV": 1.2, "below_conduction_band_eV": 0.61}], "formation_energy_with_fermi_level_at_valence_band_top_eV": {"+1": 1.31, "0": 2.75, "-1": 3.71}, "formation_energy_with_fermi_level_in_mid_gap_eV": 2.22, "growth_for_these_energies": {"favours_the_defect": "most", "chemical_potentials_from_elements_at_0_K_eV": {"O": -4.53, "P": -0.56}, "in_equilibrium_with": ["elemental Si", "solid CdSiAs₂ from the Materials Project", "solid CdSiP₂ from the Materials Project", "solid Cd₃As₂ from the Materials Project", "solid SiO₂ from the Materials Project"]}, "capture_of_a_carrier": {"charge_before": -1, "captures": "hole", "zero_phonon_line_eV": 0.97, "relaxation_energy_eV": 0.57, "mean_phonon_energy_meV": 18, "huang_rhys_factor": null, "classical_barrier_to_nonradiative_capture_eV": 0.07, "emission_peak_if_radiative_eV": null, "emission_width_at_300_K_eV": null}}, "structure": {"cell": {"a": 8.217, "b": 8.213, "c": 6.694, "beta": 127.05}, "sites": [["Cd", "4a", 0, 0.1332, 0], ["Si", "4a", 0.0128, 0.38, 0.5], ["As", "4a", 0.1545, 0.1443, 0.7493], ["P", "4a", 0.1121, 0.3991, 0.251]], "relaxed_in": "r²SCAN", "starting_structure": "a calculated one from the Open Quantum Materials Database"}, "ground_state": {"method": "r²SCAN", "program": "our DFT code", "energy_above_hull_meV_per_atom": 3, "magnetic_order": "none"}, "notes_on_the_results": {"notes": ["Aligned by the mean electrostatic potential, HSE06's valence-band top lies 0.24 eV below r²SCAN's, and its conduction-band bottom 0.11 eV above r²SCAN's, whose gap is 1.46 eV with the supercell's settings. Unless it is said below, a deep level stays put while those edges move, so its depth changes by that edge's shift.", "The level (+1/−1) takes more than one electron at once (negative U), and there the charge 0 lies 0.23 eV higher.", "At a charge of +1, it has 2 Si at 1.71 Å, where P had 2 Si at 2.26 Å and 2 Cd at 2.57 Å (of which 2 Cd are now 3.46 to 3.50 Å away), and lies 0.7 Å off the site. At a charge of −1, it has 1 Si at 1.62 Å and 2 Cd at 2.33 to 2.37 Å, where P had 2 Si at 2.26 Å and 2 Cd at 2.57 Å (of which 1 Si is now 3.10 Å away), and lies 0.9 Å off the site, and one Cd atom has moved 1.0 Å towards the defect's site.", "These energies put the crystal 3 meV per atom above its competing phases of other formulas, which is within the functional's error, so it is taken as level with them, which narrows the chemical potentials' range or fixes them.", "At a charge of −1 the defect can capture a hole from the valence-band top, which frees 0.97 eV. The atoms then move, by 16.8 amu^½ Å in mass-weighted distance, and give 0.57 eV to phonons, so the emission peaks at 0.40 eV. Of that relaxation, 0.02 eV is the correction for the cell's size, mostly for the ions' polarisation beyond it. The motion and its forces are only those within the cell. By the forces that set off that motion, the phonons' mean energy is 18 meV, and so the Huang–Rhys factor is 32. That makes the band 0.24 eV wide at half its height in the cold, and 0.41 eV at 300 K. The two states' parabolas cross 0.07 eV up, which is the classical barrier to capture without light. Any error in HSE06's gap passes into these energies. This capture is at the level (0/−1), 0.97 eV above the valence-band top and 0.85 eV below the conduction-band bottom. That isn't among the levels above, since the state at a charge of 0 misses being stable by 0.23 eV where it comes nearest. In that state, with one unpaired electron and 46% of the atoms' spin on two Cd and one As, it has 2 Si at 1.72 Å, where P had 2 Si at 2.26 Å and 2 Cd at 2.57 Å (of which 2 Cd are now 3.04 Å away), and lies 0.8 Å off the site. Stiff modes rule the phonons' mean energy, and far softer ones the atoms' motion, so that Huang–Rhys factor can't be trusted. By these energies so much of what the capture frees goes to phonons that it would hardly give light, so its peak and width are only for information. In our tests in GaN, this method's emission peaks were 0.15 to 0.9 eV too low."], "on_the_method": {"known_error": "Twenty donors' levels were 0.15 eV from measured ones on average, but the seven deeper than 0.1 eV were 0.4 off and the worst 1.4; formation energies were 0.5 eV off for Schottky and Frenkel pairs, nearly all in halides, and a like calculation of neutral oxygen vacancies was 0.8 eV off."}}, "run_times": {"this_property": ["Our DFT code, r²SCAN single point (8 atoms, 60 k-points): 10 s on 4 vCPUs (AMD EPYC).", "Our DFT code, HSE06 single point with band energies (8 atoms, 80 k-points, bands at 4 k-points): 86 s on 16 vCPUs (AMD EPYC).", "Our DFT code, r²SCAN single point with band energies (8 atoms, 5×5×5 k-mesh, bands at 4 k-points): 13 s on 4 vCPUs (AMD EPYC).", "Our DFT code, r²SCAN DFPT Γ-point phonons, permittivity and Born charges with their ground state (8 atoms, 128 k-points, further k-points of its own for the field's response): 90 s on 16 vCPUs (AMD EPYC).", "pydefect, finite-size charge corrections, 11 runs: 2 s each on 4 vCPUs, summing to 22 s.", "Its runs, timed or not, include those on the perfect crystal, and any on an element, but not those behind its hull of competing phases."]}}